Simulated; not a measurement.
{"conductor": "Ag (fcc)", "space_group": "Fm-3m (225)", "shape": "a free-standing (111) film", "atoms_in_the_bare_cut's_repeat": "Ag", "nominal_thickness_nm_at_r²SCAN's_lattice": 0.24, "series": ["The (111) films of Ag (fcc)"], "about": "The ballistic conductance counts the channels that are open along the current, with the atoms at rest. It's the most that this perfect periodic structure could pass, with ideal contacts, and isn't a resistivity: a real line conducts far less once it's longer than a mean free path, and roughness can scatter its surface's states most.", "method": "Plane-wave PAW DFT in VASP, in r²SCAN, PBEsol, RPBE and PBEsol+SOC, at 450 eV, with the datasets Ag, about 15 Å of vacuum and no dipole correction. The structure is r²SCAN's, and in PBEsol and RPBE it's scaled evenly to that method's own bulk volume, without being relaxed again. PBEsol+SOC adds spin–orbit coupling to PBEsol's converged potential, without further self-consistency. The self-consistent run, which gives the work function, has a Gaussian smearing of 0.06 eV, and k-points that span 160 Å or more. In its fixed potential we took the bands and their slopes at 372 k-points in r²SCAN, on a mesh that is 4 times as fine near the Fermi level. Our own script then continued each level linearly across its cell of that mesh, found the chemical potential at 300 K, and averaged the number of open channels over the electrons' energies. The bulk's values are calculated likewise, along the same direction. The nominal thickness is that of a layer that holds the conductor's atoms at the bulk's mean volume for an atom. The excess energy is at 0 K, over as much of the bulk crystal as its atoms make. 1 fΩ m² is 10⁻¹⁵ Ω m², and one quantum is 77.5 µS.", "structure_found_by": "It's a flat cut through the crystal. It keeps r²SCAN's bulk lattice along its plane, in the shortest repeat. PBEsol relaxed all its atoms, both as cut and from a shaken start with no symmetry. The shaken one ended no lower, to within 3 meV, so r²SCAN then relaxed the other. Longer repeats and other packings weren't searched, so it needn't be the lowest form, and a real film might reconstruct or break up. r²SCAN's relaxation has 0.1 eV of smearing, and k-points that span 40 Å or more. With those it also tried a start with parallel moments. No moment of 0.1 μB stayed that lowers the cell by 3 meV, so the final runs start with no spin.", "tests": "Our sums gave free electrons' exact conductance within 1% in one, two and three dimensions, but they can miscount at a node or a small gap, usually upwards, unless the mesh there is very fine. Several metals' bulk conductances are within about 1% of those that a second code, our DFT code, gave by another method, and CoSi's and CuAl2's within 3%. A finer mesh moved most tested bulks' by at most about 1%. In seven films, of Cu, Ru, Mo, NiAl, MoP, CoSi and NbAs, a cutoff of 600 eV, 5 Å more vacuum, denser k-points or a finer mesh for the bands moved r²SCAN's conductance by at most 1.1%, its excess energy by 0.4% and its work function by 0.03 eV (0.7%). ", "lab_check": "The conductance hasn't been checked against measurements. The work functions missed our check, on 24 clean faces of ten elements, in films of 1.5 nm or more, against Derry, Kern and Worth's recommended values (as arXiv:1902.07811 quotes them). On average r²SCAN's were 0.28 eV (5.9%) off, PBEsol's 0.20 eV (4.2%) and RPBE's 0.41 eV (8.7%), mostly too low, where our mark was 5%. Their changes between faces were 38 to 43% off, against a mark of 35%, though about 89% had the right sign.", "results": {"r²SCAN": {"ballistic_conductance_along": {"[10-1]": {"in_quanta_of_2e2_over_h_per_nm_of_width": 3.03, "per_area_of_the_cross_section_per_fOhm_m2": 0.989, "the_bulk's_per_fOhm_m2": 0.907, "over_the_bulk's": 1.09, "quanta_with_the_chemical_potential_shifted_by_eV": {"-0.2": 2.95, "-0.1": 2.99, "+0.1": 3.06, "+0.2": 3.1}, "conductivity_over_the_bulk's_if_all_states_had_one_lifetime": 1.14}, "[1-21]": {"in_quanta_of_2e2_over_h_per_nm_of_width": 2.89, "per_area_of_the_cross_section_per_fOhm_m2": 0.946, "the_bulk's_per_fOhm_m2": 0.868, "over_the_bulk's": 1.09, "quanta_with_the_chemical_potential_shifted_by_eV": {"-0.2": 2.82, "-0.1": 2.86, "+0.1": 2.93, "+0.2": 2.96}, "conductivity_over_the_bulk's_if_all_states_had_one_lifetime": 1.14}}, "density_of_states_at_the_chemical_potential_per_eV_and_atom_of_the_conductor": 0.248, "the_bulk's_density_of_states": 0.258, "work_function_eV": 4.63, "excess_energy_eV_per_atom": 0.695, "excess_energy_per_nominal_surface_J_m2": 0.76}, "PBEsol": {"lengths_scaled_by": 0.9872, "ballistic_conductance_along": {"[10-1]": {"in_quanta_of_2e2_over_h_per_nm_of_width": 3.08, "per_area_of_the_cross_section_per_fOhm_m2": 1.02, "the_bulk's_per_fOhm_m2": 0.925, "over_the_bulk's": 1.1, "quanta_with_the_chemical_potential_shifted_by_eV": {"-0.2": 3.0, "-0.1": 3.04, "+0.1": 3.12, "+0.2": 3.16}, "conductivity_over_the_bulk's_if_all_states_had_one_lifetime": 1.17}, "[1-21]": {"in_quanta_of_2e2_over_h_per_nm_of_width": 2.92, "per_area_of_the_cross_section_per_fOhm_m2": 0.966, "the_bulk's_per_fOhm_m2": 0.886, "over_the_bulk's": 1.09, "quanta_with_the_chemical_potential_shifted_by_eV": {"-0.2": 2.84, "-0.1": 2.88, "+0.1": 2.95, "+0.2": 2.99}, "conductivity_over_the_bulk's_if_all_states_had_one_lifetime": 1.17}}, "density_of_states_at_the_chemical_potential_per_eV_and_atom_of_the_conductor": 0.251, "the_bulk's_density_of_states": 0.262, "work_function_eV": 4.82, "excess_energy_eV_per_atom": 0.743, "excess_energy_per_nominal_surface_J_m2": 0.84}, "RPBE": {"lengths_scaled_by": 1.0253, "ballistic_conductance_along": {"[10-1]": {"in_quanta_of_2e2_over_h_per_nm_of_width": 2.94, "per_area_of_the_cross_section_per_fOhm_m2": 0.938, "the_bulk's_per_fOhm_m2": 0.867, "over_the_bulk's": 1.08, "quanta_with_the_chemical_potential_shifted_by_eV": {"-0.2": 2.86, "-0.1": 2.9, "+0.1": 2.98, "+0.2": 3.02}, "conductivity_over_the_bulk's_if_all_states_had_one_lifetime": 1.13}, "[1-21]": {"in_quanta_of_2e2_over_h_per_nm_of_width": 2.83, "per_area_of_the_cross_section_per_fOhm_m2": 0.902, "the_bulk's_per_fOhm_m2": 0.829, "over_the_bulk's": 1.09, "quanta_with_the_chemical_potential_shifted_by_eV": {"-0.2": 2.75, "-0.1": 2.79, "+0.1": 2.87, "+0.2": 2.9}, "conductivity_over_the_bulk's_if_all_states_had_one_lifetime": 1.13}}, "density_of_states_at_the_chemical_potential_per_eV_and_atom_of_the_conductor": 0.271, "the_bulk's_density_of_states": 0.284, "work_function_eV": 4.46, "excess_energy_eV_per_atom": 0.393, "excess_energy_per_nominal_surface_J_m2": 0.41}, "PBEsol+SOC": {"lengths_scaled_by": 0.9872, "ballistic_conductance_along": {"[10-1]": {"in_quanta_of_2e2_over_h_per_nm_of_width": 3.09, "per_area_of_the_cross_section_per_fOhm_m2": 1.02, "the_bulk's_per_fOhm_m2": 0.925, "over_the_bulk's": 1.1, "quanta_with_the_chemical_potential_shifted_by_eV": {"-0.2": 3.01, "-0.1": 3.05, "+0.1": 3.12, "+0.2": 3.16}, "conductivity_over_the_bulk's_if_all_states_had_one_lifetime": 1.17}, "[1-21]": {"in_quanta_of_2e2_over_h_per_nm_of_width": 2.92, "per_area_of_the_cross_section_per_fOhm_m2": 0.966, "the_bulk's_per_fOhm_m2": 0.885, "over_the_bulk's": 1.09, "quanta_with_the_chemical_potential_shifted_by_eV": {"-0.2": 2.84, "-0.1": 2.88, "+0.1": 2.95, "+0.2": 2.99}, "conductivity_over_the_bulk's_if_all_states_had_one_lifetime": 1.17}}, "density_of_states_at_the_chemical_potential_per_eV_and_atom_of_the_conductor": 0.252, "the_bulk's_density_of_states": 0.263}}, "agreement_on_the_conductance_per_area": {"[10-1]": {"range_across_methods_as_percent_of_their_mean": 8, "it_is": "above the bulk's in every method"}, "[1-21]": {"range_across_methods_as_percent_of_their_mean": 7, "it_is": "above the bulk's in every method"}}, "inside_the_film": {"about": "In r²SCAN. The shares of the conductance along [10-1] weigh each state by its projections on the atoms' spheres, which favour d orbitals.", "layers": 1, "percent_of_the_conductance_by_layer_from_the_top": [["Ag", 100.0]]}, "structure_in_r²SCAN": {"repeat_A": [[2.9027, 0.0, 0.0], [1.4514, 2.5138, 0.0]], "currents'_directions": {"[10-1]": [1.0, 0.0, 0.0], "[1-21]": [0.0, -1.0, 0.0]}, "atoms_A": [["Ag", 0.0, 0.0, 7.5]]}, "run_times": ["r²SCAN relaxation of a bulk crystal, in VASP (1 atoms): 16 s on 16 vCPUs (Intel Xeon).", "r²SCAN bands of a bulk crystal, in VASP (1 atoms): 154 s on 16 vCPUs (AMD EPYC).", "PBEsol relaxation of a bulk crystal, in VASP, 2 runs (1 atoms): 5 to 8 s each on 16 vCPUs (Intel Xeon).", "PBEsol bands of a bulk crystal, in VASP (1 atoms): 69 s on 16 vCPUs (AMD EPYC).", "RPBE relaxation of a bulk crystal, in VASP, 2 runs (1 atoms): 6 to 12 s each on 16 vCPUs (Intel Xeon).", "RPBE bands of a bulk crystal, in VASP (1 atoms): 113 s on 16 vCPUs (Intel Xeon).", "PBEsol bands with spin–orbit coupling of a bulk crystal, in VASP (1 atoms): 325 s on 16 vCPUs (Intel Xeon).", "PBEsol relaxation of a film, in VASP, 2 runs (1 atoms): 9 to 11 s each on 16 vCPUs (Intel Xeon).", "r²SCAN relaxation of a film, in VASP (1 atoms): 13 s on 16 vCPUs (Intel Xeon).", "r²SCAN single point of a film, in VASP (1 atoms): 62 s on 16 vCPUs (AMD EPYC).", "r²SCAN bands of a film, in VASP (1 atoms): 169 s on 16 vCPUs (AMD EPYC).", "r²SCAN single point of a bulk crystal, in VASP (1 atoms): 786 s on 16 vCPUs (AMD EPYC).", "PBEsol bands of a film, in VASP (1 atoms): 71 s on 16 vCPUs (Intel Xeon).", "PBEsol single point of a bulk crystal, in VASP (1 atoms): 251 s on 16 vCPUs (Intel Xeon).", "RPBE bands of a film, in VASP (1 atoms): 116 s on 16 vCPUs (AMD EPYC).", "RPBE single point of a bulk crystal, in VASP (1 atoms): 444 s on 16 vCPUs (AMD EPYC).", "PBEsol bands with spin–orbit coupling of a film, in VASP (1 atoms): 157 s on 16 vCPUs (AMD EPYC)."]}